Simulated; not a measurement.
{"formula": "CuS", "space_group": "P6_3/mmc", "property": "relaxed structure and ground state", "method": {"name": "r²SCAN", "program": "VASP 6.6.1", "in_general": "The crystal is relaxed with density functional theory in VASP, a plane-wave PAW code, using r²SCAN, a meta-GGA functional, with spin. DFT starts from a learned potential's guess (PET-MAD or PET-OMat) where that lies near the starting structure, and from the starting structure too where the guess goes far. A few collinear magnetic orders are tried wherever a moment survives, and the relaxation keeps the starting symmetry unless such an order lowers it. All this is at 0 K, for perfectly ordered crystals, without zero-point energy, spin–orbit coupling, a Hubbard U or long-range dispersion forces. VASP gives the energies, forces and stresses, and our own optimiser moves the atoms and the cell, with the stress corrected for the finite cutoff."}, "values": {"volume_Å3_per_atom": 16.77, "density_g_per_cm3": 4.73, "formation_energy_eV_per_atom": -0.291, "cohesive_energy_eV_per_atom": 3.7, "band_gap_eV": 0.0, "magnetic_order": "none"}, "structure": {"cell": {"a": 3.77, "c": 16.352}, "sites": [["Cu", "2c", "1/3", "2/3", 0.25], ["Cu", "4f", "1/3", "2/3", 0.6069], ["S", "2d", "1/3", "2/3", 0.75], ["S", "4e", 0, 0, 0.0643]], "relaxed_in": "r²SCAN", "starting_structure": "a measured one from the Crystallography Open Database", "before_relaxation": {"space_group": "P6_3/mmc", "cell": {"a": 3.796, "c": 16.382}, "sites": [["Cu", "2c", "1/3", "2/3", 0.25], ["Cu", "4f", "1/3", "2/3", 0.6072], ["S", "2d", "1/3", "2/3", 0.75], ["S", "4e", 0, 0, 0.0637]]}}, "measured": ["Measured at an unlisted temperature: a = 3.796 Å and c = 16.382 Å (Ohmasa et al., Mineralogical Journal, 1977; COD 9009723). The relaxed volume is 1.6% smaller. In the measured cell, the relaxed fractional coordinates put every atom within 0.01 Å of its measured place."], "notes_on_the_results": {"notes": ["Relaxed CuS: space group P6_3/mmc, 12 atoms in the primitive cell, 16.77 Å³ per atom, 4.73 g/cm³", "Neighbours: Cu1 has 3 S at 2.18 Å [CuS₃ trigonal plane]. Cu2 has 4 S (3 at 2.29 and 1 at 2.34 Å) [CuS₄ tetrahedron]. S1 has 5 Cu (3 at 2.18 and 2 at 2.34 Å). S2 has 1 S at 2.10 Å and 3 Cu at 2.29 Å. The shortest Cu–Cu distance is 3.20 Å.", "Formation energy: −0.291 eV per atom, from fcc Cu (space group Fm-3m) and orthorhombic S₈ (space group Fddd).", "Cohesive energy: 3.70 eV per atom, from free atoms. The elements' own are Cu 3.89, S 2.93.", "Magnetism: no moments. No lower state came from starting with parallel spins.", "Band gap (r²SCAN): none, so it is a metal. Its electrons could fill whole bands, but these overlap the next by at least 1.72 eV. The density of states at the Fermi level, averaged over about 0.1 eV, is 0.28 per eV per atom."]}, "run_times": {"this_calculation": ["VASP, r²SCAN single point, 4 runs (12 atoms): from 2.1 min (162 k-points, light settings) to 4.6 min (162 k-points, spin-polarised, light settings) on 4 vCPUs (AMD EPYC), summing to 14 min.", "The learned potential PET-OMat, finite-difference Hessian to precondition DFT's relaxation (12 atoms): 10 s on 4 vCPUs (Intel Xeon).", "VASP, r²SCAN relaxation (12 atoms, 128 k-points, 4 steps): 3.5 min on 16 vCPUs (AMD EPYC).", "VASP, r²SCAN single point with band energies (12 atoms, 363 k-points, bands at 78 k-points): 2.8 min on 16 vCPUs (AMD EPYC).", "Together these used 2.6 vCPU-hours."]}}